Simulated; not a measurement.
{"formula": "Y2Au3Si", "space_group": "Pmm2", "property": "orbital make-up of the electronic states", "method": {"name": "r²SCAN, with Löwdin's projections of the states", "program": "our DFT code", "known_error": "In our tests on 61 crystals, our DFT code and VASP agreed within 0.05 eV on a centre and 1 point on a share nine times in ten, but another choice of orbitals often changes a share by 10 to 60% of itself, and typically moves a centre by 0.1 eV, or by 0.3 for an early metal's d and 0.7 for a metal's p."}, "notes": ["Our DFT code projects the states on free atoms' orbitals, made orthogonal by Löwdin's method, and our own script averages over energy, so counts and shares are approximate.", "A shell's centre is the mean energy of the middle 80% of its filled states, over all its element's atoms, and its marks are the means around their 10% and 90% points. Its count includes its share of the bonds, so a formally empty shell has one too.", "Energies are from the Fermi level, and states are counted down to −12 eV, or −17 for Y 4d and Si 3p. A shell may have gaps between its marks, so its centre is a mean and needn't be a level. Weight in a distant band can pull a mark far out, and the centre too.", "Densities of states are of both spins, and are converged to about 5%, except beside narrow peaks and in dips. Those at the Fermi level are averaged over about 0.1 eV, so beside a steep edge they take in its tail.", "The rest of the states lies in shells that aren't named, such as most elements' outer s, or in no orbital, as between the atoms. Most metals' empty p shells aren't projected on, so their neighbours' counts and shares take in part of that weight.", "The d shell of Y is wide enough to take in part of the neighbours' states, so its weight in the filled states and at the Fermi level can be too high.", "These states are calculated without spin–orbit coupling, which would split Au 5d."], "values": {"filled_shells": {"Y 4d": {"electrons_per_atom": 2.1, "centre_eV": -2.95, "lower_mark_eV": -6.8, "upper_mark_eV": -0.4}, "Au 5d": {"electrons_per_atom": 9.6, "centre_eV": -5.19, "lower_mark_eV": -6.4, "upper_mark_eV": -3.6}, "Si 3p": {"electrons_per_atom": 3.2, "centre_eV": -3.26, "lower_mark_eV": -6.6, "upper_mark_eV": -0.7}}, "states_at_the_fermi_level_per_eV_per_atom": 0.4, "mean_states_per_eV_per_atom_in_ranges_from_the_fermi_level": {"−1.5 to 0 eV": 0.45, "−0.3 to 0 eV": 0.4, "0 to 0.3 eV": 0.42, "0 to 1.5 eV": 0.54}, "shares_at_the_fermi_level_percent": {"Y 4d": 51, "Si 3p": 14, "Au 5d": 7, "the rest": 28}, "states_at_the_fermi_level_per_eV_per_atom_of_its_element": {"Y 4d": 0.62, "Au 5d": 0.059, "Si 3p": 0.33}}, "structure": {"cell": {"a": 3.575, "b": 4.391, "c": 7.994}, "sites": [["Y", "1a", 0, 0, 0], ["Y", "1b", 0, 0.5, 0.4966], ["Au", "1c", 0.5, 0, 0.34], ["Au", "1c", 0.5, 0, 0.6824], ["Au", "1d", 0.5, 0.5, 0.138], ["Si", "1d", 0.5, 0.5, 0.8255]], "relaxed_in": "r²SCAN", "starting_structure": "a calculated one from the Alexandria database"}, "ground_state": {"method": "r²SCAN", "program": "our DFT code", "energy_above_hull_meV_per_atom": 50, "magnetic_order": "none"}, "notes_on_the_results": {"notes": ["Within 1.5 eV of the Fermi level the density of states, per eV and atom and averaged over about 0.1 eV, is highest (0.80) at +1.30 eV. Within 1.5 eV of the Fermi level it is lowest (0.40) at +0.85 eV."]}, "run_times": {"this_property": ["Our DFT code, r²SCAN single point with density of states (6 atoms, 400 k-points, 2,430-point k-mesh for the density of states): 24 s on 16 vCPUs (AMD EPYC)."]}}